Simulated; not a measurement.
{"formula": "Li2ZnAt4", "space_group": "I-42m", "property": "spin–orbit splittings at the band edges", "method": {"name": "r²SCAN with spin–orbit coupling", "program": "dft", "known_error": "In our tests on 11 semiconductors with no atom heavier than tellurium, r²SCAN's split-off energies were typically 5% under the measured ones (in Carrier and Wei, arXiv:cond-mat/0403409), while its gaps are usually too narrow, and its spin splittings have had only one test against measurement (Sakano et al., arXiv:1205.3005)."}, "notes": ["The bands, and so the gap, were made self-consistent with spin–orbit coupling, with no atom moved.", "Coordinates of k are in the reciprocal axes of the conventional cell.", "The remaining notes are on the crystal's structure and ground state.", "Nearly all the compounds of At from which the hull is built are copies of like elements' compounds, so a missing competing phase is likelier than usual.", "Spin–orbit coupling, left out unless a result names it, is strong in At. In our r²SCAN tests it raised four astatides' formation energies by 0.2 eV per At atom, lowered KAtF₄'s by as much, and narrowed the astatides' gaps by up to 0.9 eV.", "The gap in r²SCAN+rVV10 is typically 20 to 30% too narrow, by our tests.", "With spin–orbit coupling a gap in r²SCAN+rVV10 is usually too narrow, so it needn't be nearer the real one than the gap without."], "caution": "The crystal's structure or ground state is in some doubt; see the notes after the results.", "values": {"r²SCAN_gap_without_the_coupling_eV": 2.88, "r²SCAN_gap_with_the_coupling_eV": 2.0, "valence_top_at": "near k = (0.01, 0, 0)", "conduction_bottom_at": "near k = (0.01, 0, 0)", "valence_spin_splitting_meV": 3, "valence_spin_splitting_coefficient_α_eV_Å": 0.13, "conduction_spin_splitting_meV": 6, "conduction_spin_splitting_coefficient_α_eV_Å": 0.32}, "structure": {"cell": {"a": 6.479, "c": 12.403}, "sites": [["Li", "4d", 0, 0.5, 0.25], ["Zn", "2a", 0, 0, 0], ["At", "8i", 0.2514, 0.2514, 0.1163]], "relaxed_in": "r²SCAN+rVV10", "starting_structure": "a guess, made by putting other elements into another crystal's structure, with its cell estimated from like compounds, by learned potentials and a fit to DFT's volumes"}, "ground_state": {"method": "r²SCAN+rVV10", "program": "dft", "energy_above_hull_meV_per_atom": 14, "magnetic_order": "none"}, "notes_on_the_results": {"notes": ["Without the coupling, the valence edge at Γ has three levels within 36 meV. With it, the second pair of levels there lies 22 meV lower than the first, and the third 1.35 eV lower. The closest fit to one threefold level has a split-off energy of 1.34 eV. That doesn't count as a value, since without the coupling another level lies 1.08 eV lower, and the coupling here may be strong enough to mingle the two.", "Without the coupling, the conduction edge isn't a threefold level that lies clear of the other bands, so it gets no split-off energy.", "Spins at the valence edge: the band's two branches lie 2.6 meV apart. The edge lies 0.010 Å⁻¹ from Γ, where time reversal makes them meet, and under 1 meV higher than the band there. Near Γ they part by 2αk, with a linear coefficient α of 0.13 eV Å across [0 0 1] and next to nothing along it. The spins turn the opposite way to k as k goes round the point, in Dresselhaus's pattern. Their component along any one axis makes up at most 50% of their squared length, with each direction of k weighted by its splitting squared. Rashba's pattern makes up 0% of the spins' squared length, with the same weights.", "Spins at the conduction edge: the band's two branches lie 6.4 meV apart. The edge lies 0.010 Å⁻¹ from Γ, where time reversal makes them meet, and 1.4 meV lower than the band there. Near Γ they part by 2αk, with a linear coefficient α of 0.32 eV Å across [0 0 1] and next to nothing along it. The spins turn the opposite way to k as k goes round the point, in Dresselhaus's pattern. Their component along any one axis makes up at most 50% of their squared length, with each direction of k weighted by its splitting squared. Rashba's pattern makes up 0% of the spins' squared length, with the same weights.", "The remaining notes are on the crystal's structure and ground state.", "Another structure of this formula, one built by analogy with a form of Li₂ZnI₄, in space group Pnma, lies 10 meV per atom below the crystal."]}, "run_times": {"this_property": ["r²SCAN single point, 2 runs (7 atoms): 13 s (32 k-points) and 25 s (147 k-points) on 4 vCPUs (Intel Xeon).", "r²SCAN single point with band energies, 2 runs (7 atoms, 32 k-points): 16 s (bands at 3 k-points) and 42 s (bands at 39 k-points) on 4 vCPUs (Intel Xeon).", "r²SCAN+SOC single point with band energies (7 atoms, 32 k-points, with a search for the band edges over many further k-points): 87 s on 16 vCPUs (Intel Xeon).", "Together these used 30 vCPU-minutes."]}}